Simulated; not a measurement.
{"formula": "ZnIn2Cl4", "space_group": "P2_1/m", "property": "Bader charges", "method": {"name": "r²SCAN+rVV10, with Bader's analysis of the density", "program": "our DFT code", "known_error": "In our tests on over 100 crystals, our DFT code's and VASP's mean charges of an element differed by 0.01 e in the median, and by about 0.3 e at most, in perchlorates, where our DFT code's match a calculation with all the electrons."}, "notes": ["A Bader charge is not an oxidation state: in a salt it's usually smaller, and in an alloy it also counts how the atoms share the space.", "Our own script averages the atoms' charges, and gives any maximum of the density on a bond between two like atoms of a non-metal or metalloid to those atoms.", "The remaining notes are on the crystal's structure and ground state.", "The gap of a halide in r²SCAN+rVV10 is typically 25 to 35% too narrow, by our tests."], "values": {"mean_charges_e": {"Zn": 1.15, "In": 0.81, "Cl": -0.69}, "mean_basin_volumes_Å3": {"Zn": 11.8, "In": 30.1, "Cl": 30.2}}, "structure": {"cell": {"a": 6.477, "b": 6.894, "c": 9.473, "beta": 114.12}, "sites": [["Zn", "2e", 0.2166, 0.25, 0.2777], ["In", "2e", 0.6711, 0.25, 0.9196], ["In", "2e", 0.8471, 0.25, 0.5061], ["Cl", "2e", 0.4081, 0.25, 0.5398], ["Cl", "2e", 0.4632, 0.25, 0.1669], ["Cl", "4f", -0.0151, 0.5095, 0.1972]], "relaxed_in": "r²SCAN+rVV10", "starting_structure": "a calculated one from the Open Quantum Materials Database"}, "ground_state": {"method": "r²SCAN+rVV10", "program": "our DFT code", "energy_above_hull_meV_per_atom": 7, "magnetic_order": "none"}, "run_times": {"this_property": ["Our DFT code, r²SCAN+rVV10 single point with Bader charges (14 atoms, 96 k-points): 13 s on 16 vCPUs (Intel Xeon)."]}}